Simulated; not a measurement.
{"formula": "C36H16N4O2", "space_group": "P-1", "property": "band gap", "method": {"name": "HSE06, without phonons or spin–orbit coupling, but for the values that name the coupling", "program": "dft", "known_error": ""}, "notes": ["Coordinates of k are in the reciprocal axes of the conventional cell."], "structure": {"cell": {"a": 4.674, "b": 8.265, "c": 14.442, "alpha": 89.59, "beta": 88.86, "gamma": 74.79}, "sites": [["C", "2i", 0.0199, 0.029, 0.215], ["C", "2i", 0.0391, 0.766, 0.134], ["C", "2i", 0.1047, 0.1771, 0.2196], ["C", "2i", 0.1237, 0.9178, 0.1402], ["C", "2i", 0.1358, 0.6601, 0.0595], ["C", "2i", 0.1498, 0.2734, 0.7949], ["C", "2i", 0.1812, 0.0069, 0.7126], ["C", "2i", 0.2474, 0.7164, 0.4519], ["C", "2i", 0.2632, 0.5598, 0.4124], ["C", "2i", 0.2915, 0.2165, 0.1521], ["C", "2i", 0.3128, 0.7012, 0.9899], ["C", "2i", 0.3129, 0.9582, 0.0703], ["C", "2i", 0.408, 0.8475, 0.994], ["C", "2i", 0.3996, 0.1104, 0.0774], ["C", "2i", 0.4011, 0.8246, 0.4135], ["C", "2i", 0.4199, 0.3861, 0.708], ["C", "2i", 0.4295, 0.506, 0.3327], ["C", "2i", 0.4329, 0.2301, 0.6664], ["H", "2i", 0.0225, 0.2626, 0.2765], ["H", "2i", 0.0672, 0.545, 0.0568], ["H", "2i", 0.1182, 0.7542, 0.5149], ["H", "2i", 0.1475, 0.4768, 0.4455], ["H", "2i", 0.3502, 0.3341, 0.1585], ["H", "2i", 0.3721, 0.6172, 0.9314], ["H", "2i", 0.3899, 0.9449, 0.4442], ["H", "2i", 0.4489, 0.3825, 0.3045], ["O", "2i", 0.2824, 0.9146, 0.6479], ["N", "2i", 0.2542, 0.1592, 0.7234], ["N", "2i", 0.2457, 0.4086, 0.7876]], "relaxed_in": "r²SCAN+rVV10", "starting_structure": "a measured one from the Crystallography Open Database"}, "values": {"band_gap_eV": 1.16, "gap_type": "direct", "valence_top_at": "zone-boundary point k = (0.5, 0, 0)", "conduction_bottom_at": "zone-boundary point k = (0.5, 0, 0)", "least_direct_gap_eV": 1.16, "band_gap_with_spin_orbit_eV": 1.16}, "ground_state": {"method": "r²SCAN+rVV10", "program": "dft", "energy_above_hull_meV_per_atom": 182, "band_gap_eV": 0.81, "magnetic_order": "none"}, "notes_on_the_results": {"notes": ["The conduction bands are as low at the zone-boundary point k = (0.5, 0, 0.5), to within 0.01 eV.", "Spin–orbit coupling doesn't change the gap in r²SCAN on this structure, and so is taken not to change HSE06's."]}, "run_times": {"this_property": ["HSE06 single point with band energies (58 atoms, 30 k-points, bands at 7 k-points): 47 s on 32 vCPUs (Intel Xeon).", "r²SCAN single point, 2 runs (58 atoms): 5 s (20 k-points) and 31 s (80 k-points) on 16 vCPUs.", "r²SCAN single point with band energies, 2 runs (58 atoms, 48 k-points): 15 s (bands at 38 k-points) and 28 s (bands at 147 k-points) on 16 vCPUs (AMD EPYC).", "r²SCAN+SOC single point with band energies (58 atoms, 30 k-points, with a search for the band edges over many further k-points): 25 s on 16 vCPUs (Intel Xeon).", "Together these used 53 vCPU-minutes.", "Of these, the runs added for a study of the band edges with spin–orbit coupling (methods run: r²SCAN, r²SCAN+SOC) used 28 vCPU-minutes.", "A calculation may also rest on runs that weren't added for it."]}}